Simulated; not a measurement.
{"title": "A matched pair for the selective deposition of HfO₂: Hf(NEtMe)₄, with butanal as the inhibitor, on Ru(0001) and on SiO₂", "precursor": "Hf(NEtMe)₄ [tetrakis(ethylmethylamido)hafnium]", "inhibitor": "butanal", "co-reactant": "H₂O [water]", "series": ["Selective deposition: each precursor, after butanal, on two surfaces. The first is bare Ru(0001), and the second is amorphous SiO₂ with 4.1 OH per nm²"], "method": "Plane-wave PAW DFT, on periodic slabs. Learned potentials quenched any glass and proposed the poses and paths, and r²SCAN+rVV10 refined the lowest, so it gives the structures, bond lengths and charges. The other functionals' energies are single points on those structures, with hybrids only where the slab has a gap. A lower pose or path may exist, and only a few sorts of first reaction were searched. On a layer those were up to three sorts at what is left of the surface, and one attack on the inhibitor.", "known_errors": "Such calculations failed our test of whether they predict a measured selectivity. A kinetic rule, which we fixed beforehand, turned their energies into a call of growth on one surface, on the other, or with no selectivity. It was right for 22 of 50 published cases (44%), where always saying “no selectivity” is right for 25. Of the 25 selective cases it got 6 and had 3 backwards, and it called 9 of the other 25 selective. Where all the functionals agreed it was right for 19 of 38. On 24 further cases it got 11, as does that same guess. This tests the slabs, the energies and that rule together, and says nothing of any one energy's accuracy. The simpler comparisons of rates that are given here weren't tested themselves, and neither they nor the methods' agreement should be read as a forecast of whether or where a film grows. Each surface is one small, ideal patch, which is taken to stay as it is. A rate is that of the most reactive site that was found, however scarce, so a face with few such sites can seem as reactive as one with many. Steps, grain boundaries, dirt, later reactions, the precursor's decomposition in the gas and the growth of nuclei are left out, so a ratio of first steps' rates isn't a film's selectivity. This method's transition states missed our check against measurements: r²SCAN+rVV10 put 18 of 19, mostly of small molecules on silicon and metals, lower against the gas than experiments do, and was off by 0.38 eV on average (76% of their mean size, or 3.7 decades in a rate at 250 °C), and rev-vdW-DF2 by 0.30 eV (59%). A second check judged r²SCAN+rVV10's mean errors by pass marks that we fixed beforehand. Its measurements are mostly of small molecules, and its desorptions mostly of weakly bound ones, near 200 K. The 55 free-energy barriers to desorption from metals were 22% off, mostly too high, which passes, but is no better than guessing one value for all (rev-vdW-DF2 was 30% off, mostly too low, and misses). Without Au and Ag r²SCAN+rVV10's error is 32%, which would miss. The 31 on bare oxides and graphite were 18% off, which passes (rev-vdW-DF2 was 29% off, and misses). The 20 prefactors of desorption were 1.5 decades off, mostly too high, which only just passes, but is no better than guessing one value for all. The 16 free-energy barriers to a first reaction on metals were 26% off, mostly too low, which misses (rev-vdW-DF2 was 26% off, mostly too low, and misses). The 14 free-energy barriers to a layer's decomposition on metals were 51% off, mostly too high, which misses, and is no better than guessing one value for all (rev-vdW-DF2 was 50% off, and misses). The worst was four times too high, in a perfect layer that left its fragments no free site, and 3 more layers gave no value. The 10 chances that a precursor reacts at a collision were 4.2 decades off, too high in 8, which misses, and is no better than guessing one value for all (rev-vdW-DF2 was 4.0 decades off, too high in 8, and misses). About half of those references are our estimates from the dose that saturates a face, whereas the calculation is for its best site. The 12 chances that H₂ or CH₄ reacts at a collision with a metal were 1.6 decades off, too high in 12, which passes (rev-vdW-DF2 was 1.0 decades off, too high in 10, and passes). The 43 full layers' densities were 27% off, which misses. On metals the outcome was right for 42 of 43 molecules that react on heating, and 18 of 27 that leave whole, which misses. Another 5 of its slowest cases hadn't ended. No rate was checked for a precursor of Mo, Ru or Hf, on a native oxide, or for any precursor on a layer. The SiO₂ slab isn't in its lowest form. The values here count from the slab as it was prepared, unless they say otherwise.", "definitions": "Energies are electronic ones, in eV, with no zero-point term. A binding energy, a top and a reaction energy count from the surface and the molecule apart, and are negative where they lie lower. A reaction's top is its highest saddle, or what stands in for one, and its products may lie higher still. Its barrier is that top above the whole molecule's bound state, as it's given. No barrier was searched between that state and the gas or a path's start, so the desorption barrier is taken as the binding's size. A reaction's values are those of the site where its path was followed, and its product may lie lower at another. A table of the fastest reaction's rates takes each method's own fastest at each temperature. But on a layer each reaction's way in from the gas was followed too, and gives the top where it's the harder step. A layer's loss counts from the intact layer, with any co-reactant apart. It's that of one of the better-held molecules, so a weaker one may go sooner, and the last ones later. A method that has no value for it is given r²SCAN+rVV10's in the fates. Those and the uptakes are a freshly dosed layer's, before any co-reactant. A star marks what is bound to the surface, and ·H a molecule or ligand that has taken up a hydrogen.", "rates": {"about": "Rates are by transition-state theory, from each named method's energies on r²SCAN+rVV10's structures, with a value for each temperature. The spread is the range of the methods' logarithms. rev-vdW-DF2 and optB88-vdW are close kin, so their agreement shows little. Gases are ideal, with their translation, rigid rotation, symmetry number and spin. Calculated vibrations are r²SCAN+rVV10's harmonic ones, of the whole molecule and of the surface's light atoms that it engages. A small imaginary one counts as real, and any under 50 cm⁻¹ is raised to that. Estimated vibrations come from a rule of ours, which turns a gas's rigid motions into soft vibrations and is fitted to calculated ones, so their prefactors are only typical ones. On 919 calculated states, most of them outside that fit, it misses the free energy's thermal part by 12% on average (about 13-fold in a rate at 280 °C), and by far more with bulky ligands, so it's shifted to match a like calculated state where there is one. For a bulky precursor that is bonded or reacting on an insulator's layer, that shift instead comes from fits of ours to how tightly its structure is held, made on about 4,000 calculated states. With each face left out in turn, they miss those states' thermal part by 5% on average (about threefold in a rate at 250 °C). They're less sure in the most crowded states, and at a top that is no saddle. On a conductor's layer the same fits are used, and are less sure, since they were made on insulators. They're corrected there by half of their mean miss on the clean face, for that precursor or else for others. Every site is taken to cover 0.2 nm², to match the calculated one, to ignore its neighbours and to trap each molecule that strikes it while it's empty. Desorption follows from that by detailed balance. “At once” marks a constant over kT/h, about 10¹³ s⁻¹, where this theory fails and no spread is given. A reaction's rate is how fast an unreacted site is converted for good, if that were its only reaction. A product can fall back until its by-product leaves, or until a further step uses it up, which is assumed to take a second. Only the time that a site spends unreacted is counted, so a rate can exceed that step's. A reaction with no barrier, whose product lies below the bound molecule, is taken straight from the gas, with no wait as that molecule, so its rate is an upper limit. A layer's group that leaves as a molecule counts as lost only once it's in the gas. An H atom that splits off an arriving molecule on a metal is assumed not to return. The rate includes the wait for a molecule, so it can't exceed the collisions, and methods that all reach that limit may still differ on the barrier. Tunnelling, other conformers and a weakly bound molecule's free gliding are left out, so the spread isn't the whole error. These are single steps on an ideal face, and not rates of growth.", "celsius": [150, 250, 350], "pressures_Pa": {"precursor": 10, "inhibitor": 100, "co-reactant": 100}}, "surfaces": {"Ru(0001)": {"is": "bare Ru(0001)", "work_function_eV": {"r²SCAN+rVV10": 5.15}}, "SiO₂": {"is": "amorphous SiO₂ with 4.1 OH per nm²", "note": "This is one patch of 1.5 nm² of one glass, whose sites differ from each other and from other patches'. It has strained small rings, and hollows about 5 Å deep.", "slab's_band_edges_from_the_vacuum_eV": {"r²SCAN+rVV10": {"highest_filled": -8.15, "lowest_empty": -1.93}, "HSE06-D3(BJ)": {"highest_filled": -9.09, "lowest_empty": -1.75}}}}, "precursor_on_the_clean_surfaces": {"Ru(0001)": {"cell": "1.01 nm², 64 atoms before the gas, 3×3 k-points and 510 eV", "doubts": ["Some of these results are doubtful; see the notes after them."], "whole_molecule": {"held_by": "3 bonds between its Hf and the face's Ru and 3 bonds between its N and the face's Ru", "shortest_distances_Å": {"its Hf to the face's Ru": 2.86, "its N to the face's Ru": 2.24}, "its_most_stretched_bond": "Hf–N, by 5%", "bader_charge_of_the_bound_molecule_e": 0.02, "binding_energy_eV": {"r²SCAN+rVV10": -3.86, "rev-vdW-DF2": -3.09, "optB88-vdW": -3.1, "spread": "0.77 eV (20%)"}, "vibrations": "calculated", "desorption": {"log10_prefactor_per_second_at_250_C": 23.8, "log10_rate_constant_per_second": {"r²SCAN+rVV10": [-22.4, -13.5, -7.6], "rev-vdW-DF2": [-13.2, -6.1, -1.3], "optB88-vdW": [-13.3, -6.2, -1.4], "spread": [9.2, 7.4, 6.3]}}}, "fastest_reaction_by_r²SCAN+rVV10_at_250_C": {"equation": "Hf(NEtMe)₄ → C₁₂H₃₁HfN₄* + H*, by C–H scission", "doubts": ["Some of these results are doubtful; see the notes after them."], "sort": "scission of one of its C–H bonds", "lengths_at_its_top_Å": {"C–H, parting": 1.52}, "bader_charge_of_the_gas's_atoms_at_its_end_e": -0.46, "barrier_eV": {"r²SCAN+rVV10": 0.4, "rev-vdW-DF2": 0.39, "optB88-vdW": 0.47, "spread": "0.08 eV (20%)"}, "top_eV": {"r²SCAN+rVV10": -3.46, "rev-vdW-DF2": -2.7, "optB88-vdW": -2.62, "spread": "0.84 eV (24%)"}, "reaction_energy_eV": {"r²SCAN+rVV10": -4.43, "rev-vdW-DF2": -3.6, "optB88-vdW": -3.49, "spread": "0.94 eV (21%)"}, "vibrations": "calculated", "log10_prefactor_per_second_at_250_C": 13.1, "notes_on_the_results": {"doubts": ["On its path the molecule comes near its periodic image, so the values include that contact."]}}, "log10_rate_of_the_fastest_reaction_per_site_per_second": {"r²SCAN+rVV10": [4.1, 4.1, 4.0], "rev-vdW-DF2": [4.1, 4.1, 4.0], "optB88-vdW": [4.1, 4.1, 4.0], "spread": [0.0, 0.0, 0.0]}, "other_reactions": [{"equation": "Hf(NEtMe)₄ → Hf(NEtMe)₃* + NEtMe*", "doubts": ["Some of these results are doubtful; see the notes after them."], "r²SCAN+rVV10": {"reaction_energy_eV": -3.33}, "notes_on_the_results": {"doubts": ["At 250 °C its product mostly falls back.", "Its top is a saddle that a separate search of ours found, and wasn't converged again here.", "On its path the molecule comes near its periodic image, so the values include that contact."]}}], "notes_on_the_results": {"doubts": ["The bound molecule comes within 2.4 Å of its periodic image, so its energy includes that contact."]}}, "SiO₂": {"cell": "1.45 nm², 101 atoms before the gas, 1×1 k-points and 540 eV", "whole_molecule": {"held_by": "1 bond between its N and the face's Si, 1 bond between its Hf and the face's O and 1 hydrogen bond between its N and the face's H", "shortest_distances_Å": {"its N to the face's Si": 1.88, "its Hf to the face's O": 2.26, "its N to the face's H": 1.71}, "its_most_stretched_bond": "Hf–N, by 10%", "bader_charge_of_the_bound_molecule_e": 0.15, "binding_energy_eV": {"r²SCAN+rVV10": -1.71, "rev-vdW-DF2": -1.52, "optB88-vdW": -1.96, "HSE06-D3(BJ)": -1.72, "ωB97M-V": -1.78, "spread": "0.44 eV (26%)"}, "vibrations": "calculated", "desorption": {"log10_prefactor_per_second_at_250_C": 22.7, "log10_rate_constant_per_second": {"r²SCAN+rVV10": [4.2, 7.7, 10.1], "rev-vdW-DF2": [6.4, 9.5, 11.6], "optB88-vdW": [1.2, 5.3, 8.1], "HSE06-D3(BJ)": [4.0, 7.6, 10.0], "ωB97M-V": [3.2, 7.0, 9.5], "spread": [5.2, 4.2, 3.5]}}}, "fastest_reaction_by_r²SCAN+rVV10_at_250_C": {"equation": "O–H* + Hf(NEtMe)₄ → O–Hf(NEtMe)₃* + HNEtMe, with further changes of bonds", "doubts": ["Some of these results are doubtful; see the notes after them."], "sort": "exchange of its NEtMe with the face's O–H", "reaction_energy_with_the_by_product_in_the_gas_eV": {"r²SCAN+rVV10": -2.05, "rev-vdW-DF2": -2.0, "optB88-vdW": -2.23, "HSE06-D3(BJ)": -2.17, "ωB97M-V": -2.01, "spread": "0.23 eV (11%)"}, "desorption_barrier_of_the_by_product_eV": {"r²SCAN+rVV10": 1.4, "rev-vdW-DF2": 1.27, "optB88-vdW": 1.49, "HSE06-D3(BJ)": 1.35, "ωB97M-V": 1.51, "spread": "0.24 eV (17%)"}, "vibrations": "calculated", "notes_on_the_results": {"doubts": ["No barrier was found on the path to its product, so its rate is an upper limit.", "Bonds other than its own changed too, and the energies include that."]}}, "log10_rate_of_the_fastest_reaction_per_site_per_second": {"r²SCAN+rVV10": [4.1, 4.1, 4.0], "rev-vdW-DF2": [4.1, 4.1, 4.0], "optB88-vdW": [4.1, 4.1, 4.0], "HSE06-D3(BJ)": [4.1, 4.1, 4.0], "ωB97M-V": [4.1, 4.1, 4.0], "spread": [0.0, 0.0, 0.0]}}}, "inhibitor_on_the_clean_surfaces": {"Ru(0001)": {"cell": "1.01 nm², 64 atoms before the gas, 3×3 k-points and 540 eV", "whole_molecule": {"held_by": "2 bonds between its C and the face's Ru, 2 bonds between its O and the face's Ru and 1 bond between its H and the face's Ru", "shortest_distances_Å": {"its C to the face's Ru": 2.16, "its O to the face's Ru": 2.12, "its H to the face's Ru": 1.82}, "its_most_stretched_bond": "C–O, by 12%", "bader_charge_of_the_bound_molecule_e": -0.56, "binding_energy_eV": {"r²SCAN+rVV10": -1.67, "rev-vdW-DF2": -1.35, "optB88-vdW": -1.28, "spread": "0.39 eV (23%)"}, "vibrations": "calculated", "desorption": {"log10_prefactor_per_second_at_250_C": 18.3, "log10_rate_constant_per_second": {"r²SCAN+rVV10": [-1.5, 2.3, 4.8], "rev-vdW-DF2": [2.2, 5.3, 7.4], "optB88-vdW": [3.1, 6.0, 8.0], "spread": [4.6, 3.7, 3.2]}}}, "fastest_reaction_by_r²SCAN+rVV10_at_250_C": {"equation": "butanal → C₄H₇O* + H*, by C–H scission", "doubts": ["Some of these results are doubtful; see the notes after them."], "sort": "scission of one of its C–H bonds", "lengths_at_its_top_Å": {"C–H, parting": 1.49}, "bader_charge_of_the_gas's_atoms_at_its_end_e": -0.89, "barrier_eV": {"r²SCAN+rVV10": 0.11, "rev-vdW-DF2": 0.15, "optB88-vdW": 0.22, "spread": "0.11 eV (100%)"}, "top_eV": {"r²SCAN+rVV10": -1.56, "rev-vdW-DF2": -1.21, "optB88-vdW": -1.06, "spread": "0.50 eV (32%)"}, "vibrations": "calculated", "log10_prefactor_per_second_at_250_C": 13.0, "notes_on_the_results": {"doubts": ["Its reaction energy is that of a lower form of the product, to which no way was calculated."]}}}, "SiO₂": {"cell": "1.45 nm², 101 atoms before the gas, 1×1 k-points and 540 eV", "whole_molecule": {"held_by": "2 hydrogen bonds between its O and the face's H", "shortest_distances_Å": {"its O to the face's H": 1.8}, "bader_charge_of_the_bound_molecule_e": 0.05, "binding_energy_eV": {"r²SCAN+rVV10": -1.19, "rev-vdW-DF2": -1.14, "optB88-vdW": -1.36, "HSE06-D3(BJ)": -1.23, "ωB97M-V": -1.19, "spread": "0.22 eV (18%)"}, "vibrations": "calculated", "desorption": {"log10_prefactor_per_second_at_250_C": 18.0, "log10_rate_constant_per_second": {"r²SCAN+rVV10": [5.1, 7.6, 9.2], "rev-vdW-DF2": [5.7, 8.1, 9.6], "optB88-vdW": [3.0, 5.9, 7.8], "HSE06-D3(BJ)": [4.6, 7.2, 8.9], "ωB97M-V": [5.1, 7.6, 9.2], "spread": [2.7, 2.2, 1.8]}}}, "fastest_reaction_by_r²SCAN+rVV10_at_250_C": {"equation": "O–H* + butanal → O–(butanal·H)*", "doubts": ["Some of these results are doubtful; see the notes after them."], "sort": "addition of the face's O–H across its C=O bond", "lengths_at_its_top_Å": {"O–H, parting": 1.63, "H–O, forming": 1.02, "C–O, forming": 2.07}, "bader_charge_of_the_gas's_atoms_at_its_end_e": -0.03, "barrier_eV": {"r²SCAN+rVV10": 1.19, "rev-vdW-DF2": 1.15, "optB88-vdW": 1.25, "HSE06-D3(BJ)": 1.35, "ωB97M-V": 1.41, "spread": "0.26 eV (22%)"}, "top_eV": {"r²SCAN+rVV10": 0.0, "rev-vdW-DF2": 0.01, "optB88-vdW": -0.12, "HSE06-D3(BJ)": 0.12, "ωB97M-V": 0.22, "spread": "0.34 eV"}, "vibrations": "calculated", "log10_prefactor_per_second_at_250_C": 12.4, "notes_on_the_results": {"doubts": ["By r²SCAN+rVV10 at 250 °C its product mostly falls back, so its rate rests on the assumed further step, and would be higher if that is quicker."]}}, "other_reactions": [{"equation": "butanal → C₄H₈O*, with new covalent bonds"}]}}, "inhibitor_layers": {"Ru(0001)": {"form": "a layer of C₄H₇O from butanal, held by C–Ru and O–Ru bonds (butanal → C₄H₇O* + ½ H₂)", "molecules_in_the_cell": 6, "molecules_per_nm2": 3.8, "height_Å": 4.8, "bonds_to_the_face": {"C–Ru": {"for_each_molecule": 3.0, "mean_Å": 2.32}, "O–Ru": {"for_each_molecule": 1.5, "mean_Å": 2.18}}, "share_of_the_face_hidden_from_above": 0.96, "widest_opening_from_above_Å": 0.7, "widest_opening_with_one_missing_Å": 2.8, "energy_of_adding_the_first_eV": {"r²SCAN+rVV10": -1.62, "rev-vdW-DF2": -1.35, "optB88-vdW": -1.27, "spread": "0.35 eV (22%)"}, "loss_by_H₂O": {"equation": "C₄H₇O* + H₂O → butanal + OH*", "doubts": ["Some of these results are doubtful; see the notes after them."], "top_eV": {"rev-vdW-DF2": 0.17, "optB88-vdW": 0.21}, "reaction_energy_with_the_by_product_in_the_gas_eV": {"rev-vdW-DF2": 0.55, "optB88-vdW": 0.58}, "vibrations": "calculated", "log10_rate_per_molecule_per_second": {"optB88-vdW": [-0.5]}, "notes_on_the_results": {"doubts": ["This is of H₂O's binding. The face has rearranged under the bound molecule, in that 1 of its Ru–O bonds parted. The binding includes that, and no barrier to it was searched for.", "The layer is crowded, in that its weakest molecule gains 0.3 eV less than a lone one in r²SCAN+rVV10. Any one molecule's loss can relieve that, so a fast loss may only thin the layer."]}}}, "SiO₂": {"no_layer": "No layer was built, since by r²SCAN+rVV10 the whole molecule leaves within a second even at 100 °C, and no reaction that was found would leave a lasting product within an hour at 1 kPa and up to 400 °C."}}, "precursor_on_a_full_layer": {"Ru(0001)": {"cell": "1.57 nm², with 172 atoms in the slab and its layer, 2×2 k-points and a cutoff of 540 eV", "whole_molecule": {"held_by": "no bond or hydrogen bond, going by distances", "shortest_distances_Å": {"its H to an inhibitor's H": 2.02}, "height_of_its_Hf_above_the_undisturbed_layer's_highest_heavy_atom_Å": 2.6, "bader_charge_of_the_bound_molecule_e": 0.02, "binding_energy_eV": {"r²SCAN+rVV10": -0.84, "rev-vdW-DF2": -0.68, "optB88-vdW": -1.04, "spread": "0.36 eV (43%)"}, "vibrations": "estimated", "desorption": {"log10_rate_constant_per_second": {"r²SCAN+rVV10": [11.7, "at once", "at once"], "rev-vdW-DF2": ["at once", "at once", "at once"], "optB88-vdW": [9.3, 11.5, 12.9]}}}, "fastest_reaction_by_r²SCAN+rVV10_at_250_C": {"equation": "Hf(NEtMe)₄ → C₁₂H₃₁HfN₄* + H*, by C–H scission", "doubts": ["Some of these results are doubtful; see the notes after them."], "sort": "scission of one of its C–H bonds", "lengths_at_its_top_Å": {"C–H, parting": 1.59}, "barrier_eV": {"r²SCAN+rVV10": 1.29, "rev-vdW-DF2": 1.37, "optB88-vdW": 1.4, "spread": "0.11 eV (9%)"}, "top_eV": {"r²SCAN+rVV10": 0.44, "rev-vdW-DF2": 0.69, "optB88-vdW": 0.35, "spread": "0.34 eV (77%)"}, "reaction_energy_eV": {"r²SCAN+rVV10": 0.13, "rev-vdW-DF2": 0.36, "optB88-vdW": -0.03, "spread": "0.39 eV (300%)"}, "vibrations": "estimated", "log10_prefactor_per_second_at_250_C": 13.1, "notes_on_the_results": {"doubts": ["By r²SCAN+rVV10 at 250 °C its H could return within a second, so its rate holds only if that H is carried off.", "Its saddle wasn't followed down to the reactants and the products.", "The search moved inhibitors by up to 2.1 Å across the face, and the energies include that. No barrier to those moves was calculated, so the layer may block more than this shows."]}}, "log10_rate_of_the_fastest_reaction_per_site_per_second": {"r²SCAN+rVV10": [-7.4, -6.7, -6.2], "rev-vdW-DF2": [-10.4, -9.1, -8.2], "optB88-vdW": [-6.4, -5.8, -5.4], "spread": [4.0, 3.3, 2.8]}}}, "precursor_on_a_layer_with_one_molecule_missing": {"Ru(0001)": {"cell": "1.57 nm², with 160 atoms in the slab and its layer, 2×2 k-points and a cutoff of 540 eV", "whole_molecule": {"held_by": "no bond or hydrogen bond, going by distances", "shortest_distances_Å": {"its H to the face's Ru": 2.32}, "height_of_its_Hf_above_the_undisturbed_layer's_highest_heavy_atom_Å": 1.8, "bader_charge_of_the_bound_molecule_e": 0.04, "binding_energy_eV": {"r²SCAN+rVV10": -1.21, "rev-vdW-DF2": -0.97, "optB88-vdW": -1.36, "spread": "0.39 eV (32%)"}, "vibrations": "estimated", "desorption": {"log10_prefactor_per_second_at_250_C": 20.4, "log10_rate_constant_per_second": {"r²SCAN+rVV10": [7.4, 9.9, 11.6], "rev-vdW-DF2": [10.2, 12.2, "at once"], "optB88-vdW": [5.5, 8.4, 10.3], "spread": [4.7, 3.8, null]}}}, "fastest_reaction_by_r²SCAN+rVV10_at_250_C": {"equation": "Hf(NEtMe)₄ → C₁₂H₃₁HfN₄* + H*, by C–H scission", "doubts": ["Some of these results are doubtful; see the notes after them."], "sort": "scission of one of its C–H bonds", "lengths_at_its_top_Å": {"C–H, parting": 1.47}, "barrier_eV": {"r²SCAN+rVV10": 0.94, "rev-vdW-DF2": 0.96, "optB88-vdW": 0.83, "spread": "0.13 eV (14%)"}, "top_eV": {"r²SCAN+rVV10": -0.27, "rev-vdW-DF2": -0.01, "optB88-vdW": -0.54, "spread": "0.53 eV (196%)"}, "reaction_energy_eV": {"r²SCAN+rVV10": -1.13, "rev-vdW-DF2": -0.9, "optB88-vdW": -1.47, "spread": "0.57 eV (50%)"}, "vibrations": "estimated", "log10_prefactor_per_second_at_250_C": 11.6, "notes_on_the_results": {"doubts": ["By r²SCAN+rVV10 at 250 °C its H could return within a second, so its rate holds only if that H is carried off.", "The search moved inhibitors by up to 2.1 Å across the face, and the energies include that. No barrier to those moves was calculated, so the layer may block more than this shows."]}}, "log10_rate_of_the_fastest_reaction_per_site_per_second": {"r²SCAN+rVV10": [-0.6, -1.5, -2.0], "rev-vdW-DF2": [-3.7, -4.0, -4.1], "optB88-vdW": [2.6, 1.1, 0.2], "spread": [6.3, 5.1, 4.3]}, "other_reactions": [{"equation": "Hf(NEtMe)₄ → Hf(NEtMe)₃* + NEtMe*", "r²SCAN+rVV10": {"reaction_energy_eV": -1.28}}, {"equation": "[C₄H₇O]* + Hf(NEtMe)₄ → NEtMe* + [C₄H₇O]Hf(NEtMe)₃*, where the inhibitor's group is in square brackets", "r²SCAN+rVV10": {"reaction_energy_eV": -1.46}}]}}, "comparison": {"about": "These are calculated steps on ideal slabs, and no forecast of whether or where a film grows, even where the methods agree. A rule that we built on such steps called 22 of 50 published cases of selective deposition rightly (44%), where always saying “no selectivity” gets 25. What follows comes from the same states as the rates above. The precursor's uptake is how often an empty site gains it for at least a second. Where the bound molecule stays that long, every collision is assumed to count, less any that a calculated saddle before that state turns back. Otherwise it's the collisions times the chance of its likeliest reaction that leaves its central atom there. It has a range where a product can fall back or carry that atom off, or where the whole molecule, if it ignored its neighbours, would fill most sites but leaves within a second, as the further step that uses that state up takes a second or no time. Where r²SCAN+rVV10 has a by-product leave within that second, its calculated exit is the further step, and gives no range. By our own criterion the inhibitor stays where a lone molecule takes the layer's form within 100 s at 100 Pa, and then can't return to the gas within a second. A form that loses an H to a metal, or an acidic one to a bare metallic nitride's N or a metal's adsorbed O (whose hop to the metal is assumed), stays instead unless it's over 0.2 eV uphill in free energy, with that H adsorbed or gone as H₂ at 0.1 Pa, and always where we lack the H's energy. The layer is then taken to be complete, unless heat removes one of its molecules, or takes one over the top of a scission on a metal (other than a β hydrogen's), within a second, which may only thin it, and the precursor then has no rate. Nor has it where a form that wouldn't last crosses such a top, or loses one of two fragments other than H, sooner than it returns to the gas. Otherwise, where no form stays the surface is taken to be clean, though a few molecules may still break there, and where only another form does, whose layer wasn't calculated, the precursor has no rate. A layer is full by our own cut-off on what a further molecule gains, and a missing molecule's site is as it was before the inhibitor came. Further bonds, cross-links and reactions of a molecule's leftover ligands are left out, and only a few sorts of loss were searched. A form that has given off a by-product is assumed not to return, though on a hydroxylated oxide it might, by taking a neighbouring OH's proton.", "the_inhibitor's_fate": {"Ru(0001)": {"note": "These leave out its decomposition, which has no calculated rate.", "r²SCAN+rVV10": ["stays unless it decomposes", "stays unless it decomposes", "stays unless it decomposes"], "rev-vdW-DF2": ["stays unless it decomposes", "stays unless it decomposes", "stays unless it decomposes"], "optB88-vdW": ["stays unless it decomposes", "stays unless it decomposes", "stays unless it decomposes"]}, "SiO₂": {"r²SCAN+rVV10": ["reacts too slowly to stay", "reacts too slowly to stay", "reacts too slowly to stay"], "rev-vdW-DF2": ["reacts too slowly to stay", "reacts too slowly to stay", "reacts too slowly to stay"], "optB88-vdW": ["reacts too slowly to stay", "reacts too slowly to stay", "reacts too slowly to stay"], "HSE06-D3(BJ)": ["reacts too slowly to stay", "reacts too slowly to stay", "reacts too slowly to stay"], "ωB97M-V": ["reacts too slowly to stay", "reacts too slowly to stay", "reacts too slowly to stay"]}}, "log10_of_the_precursor's_uptake_on_Ru(0001)_over_that_on_SiO₂": {"without the inhibitor": {"r²SCAN+rVV10": [0.0, 0.0, 0.0], "rev-vdW-DF2": [0.0, 0.0, 0.0], "optB88-vdW": [0.0, 0.0, 0.0], "spread": [0.0, 0.0, 0.0]}}, "at_250_C": {"without the inhibitor": "By r²SCAN+rVV10, on Ru(0001) the precursor binds by 3.9 eV and stays, and is assumed to be taken up at every collision, which is an upper limit, as any barrier on its way in is left out. On SiO₂ the precursor is taken up by reacting (O–H* + Hf(NEtMe)₄ → O–Hf(NEtMe)₃* + HNEtMe, with further changes of bonds), at about 10^4 s⁻¹. On SiO₂ DFT didn't search for a barrier on the way to that path's start, so the rate may be too high. Its calculated uptake is within tenfold on the two by all 3 methods. It's over 1 s⁻¹ on both by all 3 methods."}}}